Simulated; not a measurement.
{"formula": "Cs3Pb2MgF9", "space_group": "P-3m1", "property": "Bader charges", "method": {"name": "r²SCAN, with Bader's analysis of the density", "program": "our DFT code", "known_error": "In our tests on over 100 crystals, our DFT code's and VASP's mean charges of an element differed by 0.01 e in the median, and by about 0.3 e at most, in perchlorates, where our DFT code's match a calculation with all the electrons."}, "notes": ["A Bader charge is not an oxidation state: in a salt it's usually smaller, and in an alloy it also counts how the atoms share the space.", "Our own script averages the atoms' charges, and gives any maximum of the density on a bond between two like atoms of a non-metal or metalloid to those atoms.", "The values leave out spin–orbit coupling.", "The remaining notes are on the crystal's structure and ground state.", "Without spin–orbit coupling, the gap in r²SCAN of a halide of Tl or Pb is typically about 10% too narrow.", "With spin–orbit coupling a gap in r²SCAN is usually too narrow, so it needn't be nearer the real one than the gap without."], "values": {"mean_charges_e": {"Cs": 0.91, "Pb": 1.57, "Mg": 1.79, "F": -0.85}, "mean_basin_volumes_Å3": {"Cs": 33.4, "Pb": 20.4, "Mg": 4.6, "F": 15.8}}, "structure": {"cell": {"a": 6.476, "c": 7.934}, "sites": [["Cs", "1a", 0, 0, 0], ["Cs", "2d", "1/3", "2/3", 0.3345], ["Pb", "2d", "1/3", "2/3", 0.8095], ["Mg", "1b", 0, 0, 0.5], ["F", "3e", 0.5, 0, 0], ["F", "6i", 0.1467, 0.8533, 0.6467]], "relaxed_in": "r²SCAN", "starting_structure": "a calculated one from the Alexandria database"}, "ground_state": {"method": "r²SCAN", "program": "our DFT code", "energy_above_hull_meV_per_atom": 3, "magnetic_order": "none"}, "run_times": {"this_property": ["Our DFT code, r²SCAN single point with Bader charges (15 atoms, 144 k-points): 30 s on 4 vCPUs (Intel Xeon)."]}}